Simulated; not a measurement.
{"formula": "CaBi2PdO6", "space_group": "R3", "property": "band gap", "method": {"name": "HSE06, without phonons or spin–orbit coupling, but for the values that name the coupling", "program": "dft", "known_error": "We have no test on such crystals, and in our tests on nine compounds of Pd, Pt or Ir without moments, none an oxide, fluoride or chloride, HSE06 missed the measured gap by 0.3 eV on average, either way."}, "notes": ["The change that spin–orbit coupling makes to the gap is from HSE06 made self-consistent with it.", "Coordinates of k are in the reciprocal axes of the conventional cell."], "structure": {"cell": {"a": 5.8, "c": 14.47}, "sites": [["Ca", "3a", 0, 0, 0], ["Bi", "3a", 0, 0, 0.2189], ["Bi", "3a", 0, 0, 0.7254], ["Pd", "3a", 0, 0, 0.5151], ["O", "9b", 0.0062, 0.4121, 0.7779], ["O", "9b", 0.0457, 0.7636, 0.602]], "relaxed_in": "r²SCAN", "starting_structure": "a calculated one from the Alexandria database"}, "values": {"band_gap_eV": 2.33, "gap_type": "indirect", "valence_top_at": "zone-boundary point k = (0, 0, 1.5)", "conduction_bottom_at": "zone-boundary point k = (0, 0.5, 1)", "least_direct_gap_eV": 2.51, "least_direct_gap_at": "zone-boundary point k = (0, 0.5, 1)", "band_gap_with_spin_orbit_eV": 2.25, "least_direct_gap_with_spin_orbit_eV": 2.42}, "ground_state": {"method": "r²SCAN", "program": "dft", "energy_above_hull_meV_per_atom": 58, "band_gap_eV": 1.37, "band_gap_with_spin_orbit_eV": 1.31, "magnetic_order": "none"}, "run_times": {"this_property": ["HSE06 single point with band energies, 2 runs (10 atoms): 16 s (3×3×3 k-mesh, bands at 2 k-points) and 43 s (5×5×5 k-mesh, bands at 4 k-points) on 16 vCPUs (AMD EPYC).", "HSE06+SOC single point with band energies (10 atoms, 3×3×3 k-mesh, bands at 2 k-points): 1.7 min on 16 vCPUs (AMD EPYC).", "Together these used 42 vCPU-minutes."]}}